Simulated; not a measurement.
{"material": "amorphous SiO₂/largely crystalline HfO₂ with an oxide layer of 50% Ag and 50% V", "family": "dipole layers between amorphous silica and largely crystalline hafnia", "design": {"dopant": "Ag", "codopant": "V", "share": 50}, "added_cations_1e14_per_cm2": {"Ag": 3.63, "V": 3.63}, "method": "Learned potentials made this structure. NEP89 quenched the two films, and PET-MAD relaxed them, and then, with every mass set to 25 u, melted the middle of the stack at 5000 K, held it at 3200 K for 4.5 ps, cooled it to 1400 K in 9 ps and then to 100 K, and relaxed it. r²SCAN at 500 eV (PAW, Γ point, dipole correction) then relaxed it for up to 12 steps, towards 0.12 eV/Å. Atoms tagged 0 stayed where the potentials put them, and those tagged 2 moved as one body. The undoped stacks' and crystalline oxides' values were calculated beforehand in the DFT code, with the same PAW files. A threshold shift is the vacuum step of a blank, which is the same stack with a layer of HfO₂, less this stack's.", "check_against_measurements": "This method missed its check: for six elements, differences between mean shifts were 0.32 V off, where 0.25 was allowed and predicting no change gives 0.44. That supports a large change's direction, and not its size. The other quantities are unchecked. No measured shift was compared for Ag. No measured shift was compared for V.", "limits": "There is no silicon channel, gate metal or fixed charge, and the layer was put at the interface by hand. The potentials have no explicit long-range electrostatics. PET-MAD's energies favour large dipoles more than r²SCAN's do, so it probably exaggerates differences between layers. The slab's free faces can set its gap. The melt's height is fixed by an assumed volume for each oxide, which the added thickness mostly repeats.", "note": "This is one small glass. Its step scatters from glass to glass by 0.6 to 1.2 V, depending on the layer, so only the mean of many is a prediction. A state's shares are as the DFT code divides it among the atoms, and another division would give other shares.", "zero_of_the_shifts": "The blank only adds HfO₂ to HfO₂, which should shift nothing, yet its vacuum step lies 0.26 ± 0.05 V from that of the stack with no layer, for an unknown cause. So the zero of these shifts is unsure by about that much, and those from the blank were mostly more negative than the measured ones.", "threshold_shift_of_all_cells_V": {"mean": -0.588, "standard_error": 0.077, "cells": 123, "mean_from_the_stack_with_no_layer": -0.32}, "r2SCAN": {"vacuum_step_hafnia_less_silica_eV": -1.137, "slab_gap_eV": 1.887, "highest_filled_state_shares": {"O": 0.39, "Si": 0.01, "Hf": 0.02, "V": 0.01, "Ag": 0.57}, "lowest_empty_state_shares": {"O": 0.25, "Si": 0.0, "Hf": 0.04, "V": 0.7, "Ag": 0.01}, "threshold_shift_V": -0.703, "largest_force_left_eV_per_angstrom": 0.08, "dopants": {"Ag": {"effective_coordination_number": 3.53, "oxygen_bond_angstrom": 2.349, "share_of_its_oxygens_on_Si": 0.31, "share_of_its_oxygens_on_Hf": 0.69}, "V": {"effective_coordination_number": 3.79, "oxygen_bond_angstrom": 1.709, "share_of_its_oxygens_on_Si": 0.25, "share_of_its_oxygens_on_Hf": 0.69}}, "Si_O_Si_bridges": 45, "oxygens_on_one_Si": 6, "O_O_bonds": 0}, "structure_from_the_learned_potentials": {"cell_angstrom": [10.5, 10.5, 29.0], "elements": "O Si O Si O O Si Si O Si O Si O O O O Si O O O O Si Si O O O Si O O O O O Si O O O O Si O O O O Si O O Si Si Si O O O Si O O Si O O O O O O Si Si O O O O O Si Si Si Si O Hf O O Hf O O O Hf Hf O O O Hf O Hf O Hf O O Hf O O O O Hf O O O O O Hf Hf O O Hf Hf O O Hf Hf O Hf O O Hf O O O O O O O O Hf O Hf O Hf O O O O O O Hf O O O Hf Hf Hf V O V O O O O Ag Ag Ag O O O O Ag V V O O O", "tags": "00111000011111000101011110011001010101110110101111110011011000000000001111222222211212111121222212111111212122222222212111122221112212121111211111111111111111111111", "positions_angstrom": [[10.264, 2.8, 5.288], [2.263, 7.018, 6.833], [6.905, 6.573, 12.261], [9.037, 9.566, 13.953], [4.782, 5.174, 12.598], [3.798, 2.827, 8.078], [10.419, 5.594, 7.328], [8.931, 3.667, 5.797], [3.517, 6.931, 5.83], [5.784, 6.15, 13.376], [4.091, 8.943, 9.735], [3.864, 2.534, 9.652], [7.843, 4.196, 11.393], [6.326, 9.763, 10.701], [2.628, 7.058, 8.413], [5.298, 7.05, 7.654], [6.586, 6.3, 8.246], [10.298, 0.124, 13.617], [7.691, 7.498, 8.311], [8.847, 6.495, 10.45], [1.378, 5.684, 6.65], [0.096, 1.065, 12.304], [6.885, 0.087, 11.971], [8.977, 2.479, 9.702], [0.373, 0.243, 10.939], [4.754, 1.205, 6.136], [3.985, 2.627, 6.473], [4.673, 1.153, 9.93], [1.337, 1.967, 12.801], [5.816, 10.239, 8.107], [1.142, 0.468, 5.919], [4.904, 7.326, 14.116], [9.658, 3.0, 8.358], [5.799, 0.177, 13.191], [2.437, 2.69, 5.925], [2.426, 4.352, 11.98], [10.167, 6.987, 8.105], [7.518, 5.743, 11.002], [4.394, 3.937, 10.316], [8.146, 9.778, 12.58], [7.506, 3.908, 5.011], [1.615, 8.45, 10.397], [5.187, 10.135, 9.618], [3.308, 9.922, 7.229], [9.443, 2.187, 12.212], [5.055, 7.336, 6.066], [0.557, 9.55, 9.835], [9.064, 7.491, 9.177], [6.445, 5.756, 9.767], [7.128, 1.605, 11.434], [9.56, 8.923, 9.706], [3.772, 5.051, 11.356], [1.452, 8.335, 6.325], [1.031, 9.946, 8.325], [2.98, 7.761, 9.831], [2.445, 2.274, 10.417], [5.306, 8.948, 5.843], [3.468, 6.523, 10.765], [9.355, 5.259, 14.425], [5.923, 6.235, 5.201], [10.247, 4.506, 8.511], [1.723, 9.815, 6.903], [6.281, 4.722, 5.772], [6.855, 5.044, 7.261], [4.933, 3.802, 5.844], [8.547, 2.899, 7.18], [9.44, 5.187, 6.107], [0.447, 2.175, 7.773], [0.943, 2.064, 6.204], [4.836, 10.209, 6.801], [2.482, 2.731, 11.987], [8.316, 2.667, 11.17], [0.844, 2.428, 19.678], [0.626, 3.837, 17.921], [0.762, 6.372, 23.926], [0.757, 8.814, 23.987], [9.512, 2.426, 23.564], [2.508, 6.421, 21.967], [4.258, 6.371, 23.924], [2.509, 1.174, 21.983], [2.508, 7.667, 23.556], [4.406, 4.157, 18.004], [0.707, 10.374, 20.307], [9.508, 9.146, 22.174], [7.798, 3.896, 16.487], [6.011, 2.426, 23.565], [4.334, 0.086, 20.317], [6.209, 1.266, 19.831], [4.186, 8.495, 16.617], [2.485, 6.241, 19.86], [6.006, 6.425, 21.966], [3.446, 2.397, 18.767], [0.761, 5.009, 22.449], [2.509, 3.892, 22.168], [7.76, 8.814, 23.989], [0.759, 3.571, 23.984], [6.256, 8.284, 18.932], [9.509, 7.67, 23.557], [5.939, 2.984, 18.785], [0.289, 8.264, 16.991], [3.913, 7.632, 19.567], [9.337, 2.612, 18.074], [4.282, 5.19, 20.294], [9.669, 6.437, 19.908], [4.259, 10.261, 22.465], [0.966, 7.645, 19.52], [9.512, 6.422, 21.97], [3.272, 1.519, 16.833], [7.76, 10.262, 22.467], [6.011, 3.897, 22.17], [7.76, 1.129, 23.942], [2.51, 2.424, 23.565], [0.759, 10.261, 22.466], [9.513, 3.892, 22.166], [7.762, 5.008, 22.446], [0.762, 1.127, 23.942], [4.257, 8.812, 23.985], [9.554, 1.347, 19.756], [4.26, 1.126, 23.941], [9.523, 5.106, 18.499], [0.572, 5.112, 16.42], [9.076, 8.176, 19.032], [4.375, 3.064, 16.406], [6.01, 9.15, 22.178], [7.763, 3.571, 23.98], [6.01, 1.178, 21.983], [6.008, 7.668, 23.556], [6.535, 5.4, 14.578], [0.043, 6.776, 15.508], [7.931, 2.609, 20.146], [4.259, 5.008, 22.448], [2.508, 9.147, 22.174], [7.725, 5.547, 20.269], [9.51, 1.173, 21.984], [2.732, 10.429, 18.171], [7.757, 6.374, 23.92], [5.699, 0.359, 18.062], [2.37, 1.09, 19.858], [2.443, 4.869, 18.396], [6.081, 5.409, 18.233], [4.258, 3.569, 23.981], [7.751, 3.986, 18.642], [4.516, 9.293, 18.511], [5.846, 6.586, 19.809], [8.051, 5.281, 15.466], [9.683, 8.138, 14.196], [4.067, 0.616, 13.414], [8.192, 10.142, 15.227], [8.497, 6.651, 16.343], [1.484, 2.342, 16.779], [4.04, 5.816, 16.414], [6.072, 9.221, 15.174], [8.144, 1.663, 16.163], [7.669, 9.295, 17.418], [2.09, 7.188, 15.116], [3.622, 0.517, 15.087], [9.902, 0.01, 18.164], [7.8, 0.098, 20.273], [0.357, 1.124, 15.495], [3.735, 7.173, 15.567], [0.026, 8.932, 18.512], [3.852, 2.243, 12.738], [0.748, 5.236, 20.41], [3.183, 10.089, 12.59]]}, "structure_after_r2SCAN": {"cell_angstrom": [10.5, 10.5, 29.0], "elements": "O Si O Si O O Si Si O Si O Si O O O O Si O O O O Si Si O O O Si O O O O O Si O O O O Si O O O O Si O O Si Si Si O O O Si O O Si O O O O O O Si Si O O O O O Si Si Si Si O Hf O O Hf O O O Hf Hf O O O Hf O Hf O Hf O O Hf O O O O Hf O O O O O Hf Hf O O Hf Hf O O Hf Hf O Hf O O Hf O O O O O O O O Hf O Hf O Hf O O O O O O Hf O O O Hf Hf Hf V O V O O O O Ag Ag Ag O O O O Ag V V O O O", "tags": "00111000011111000101011110011001010101110110101111110011011000000000001111222222211212111121222212111111212122222222212111122221112212121111211111111111111111111111", "positions_angstrom": [[10.264, 2.8, 5.288], [2.263, 7.018, 6.833], [7.015, 6.586, 12.206], [9.176, 9.498, 13.836], [4.894, 5.168, 12.552], [3.798, 2.827, 8.078], [10.419, 5.594, 7.328], [8.931, 3.667, 5.797], [3.517, 6.931, 5.83], [5.912, 6.145, 13.314], [4.105, 8.938, 9.725], [3.89, 2.538, 9.649], [7.892, 4.175, 11.382], [6.372, 9.742, 10.655], [2.628, 7.058, 8.413], [5.298, 7.05, 7.654], [6.586, 6.3, 8.246], [10.409, 0.089, 13.573], [7.691, 7.498, 8.311], [8.905, 6.462, 10.404], [1.378, 5.684, 6.65], [0.174, 1.072, 12.3], [6.975, 0.05, 11.913], [9.016, 2.458, 9.702], [0.421, 0.265, 10.916], [4.754, 1.205, 6.136], [3.985, 2.627, 6.473], [4.689, 1.149, 9.934], [1.408, 1.977, 12.8], [5.816, 10.239, 8.107], [1.142, 0.468, 5.919], [5.054, 7.362, 13.986], [9.658, 3.0, 8.358], [5.886, 0.146, 13.124], [2.437, 2.69, 5.925], [2.501, 4.373, 12.003], [10.167, 6.987, 8.105], [7.585, 5.716, 10.964], [4.433, 3.94, 10.3], [8.248, 9.751, 12.495], [7.506, 3.908, 5.011], [1.625, 8.442, 10.394], [5.198, 10.13, 9.615], [3.308, 9.922, 7.229], [9.507, 2.186, 12.216], [5.055, 7.336, 6.066], [0.572, 9.551, 9.837], [9.072, 7.501, 9.166], [6.478, 5.733, 9.759], [7.197, 1.577, 11.405], [9.571, 8.927, 9.708], [3.838, 5.06, 11.347], [1.452, 8.335, 6.325], [1.031, 9.946, 8.325], [2.993, 7.76, 9.83], [2.473, 2.306, 10.421], [5.306, 8.948, 5.843], [3.505, 6.529, 10.761], [9.52, 5.225, 14.225], [5.923, 6.235, 5.201], [10.247, 4.506, 8.511], [1.723, 9.815, 6.903], [6.281, 4.722, 5.772], [6.855, 5.044, 7.261], [4.933, 3.802, 5.844], [8.547, 2.899, 7.18], [9.44, 5.187, 6.107], [0.447, 2.175, 7.773], [0.943, 2.064, 6.204], [4.836, 10.209, 6.801], [2.543, 2.752, 11.993], [8.376, 2.649, 11.175], [1.208, 2.436, 19.463], [1.021, 3.811, 17.659], [1.165, 6.388, 23.728], [1.16, 8.829, 23.79], [9.914, 2.442, 23.367], [2.91, 6.437, 21.77], [4.66, 6.386, 23.727], [2.911, 1.189, 21.786], [2.91, 7.683, 23.359], [4.784, 4.149, 17.82], [1.088, 10.399, 20.138], [9.911, 9.162, 21.977], [8.105, 3.865, 16.314], [6.413, 2.441, 23.368], [4.737, 0.084, 20.13], [6.596, 1.255, 19.62], [4.371, 8.477, 16.516], [2.874, 6.232, 19.655], [6.408, 6.441, 21.769], [3.83, 2.416, 18.61], [1.164, 5.024, 22.252], [2.911, 3.907, 21.97], [8.162, 8.83, 23.792], [1.162, 3.586, 23.786], [6.623, 8.286, 18.728], [9.911, 7.685, 23.36], [6.33, 2.989, 18.608], [0.539, 8.2, 16.738], [4.313, 7.633, 19.429], [9.697, 2.574, 17.844], [4.671, 5.182, 20.082], [10.066, 6.425, 19.706], [4.662, 10.276, 22.268], [1.377, 7.63, 19.223], [9.914, 6.437, 21.773], [3.654, 1.506, 16.686], [8.163, 10.277, 22.27], [6.413, 3.912, 21.973], [8.163, 1.144, 23.745], [2.912, 2.439, 23.368], [1.162, 10.276, 22.269], [9.915, 3.907, 21.968], [8.165, 5.024, 22.249], [1.165, 1.142, 23.744], [4.66, 8.828, 23.788], [9.94, 1.331, 19.553], [4.663, 1.142, 23.743], [9.937, 5.076, 18.32], [0.872, 5.048, 16.144], [9.452, 8.19, 18.864], [4.763, 3.04, 16.232], [6.413, 9.166, 21.98], [8.165, 3.586, 23.783], [6.412, 1.193, 21.786], [6.411, 7.684, 23.359], [6.688, 5.412, 14.513], [0.281, 6.695, 15.252], [8.335, 2.61, 19.947], [4.661, 5.023, 22.251], [2.911, 9.162, 21.977], [8.122, 5.553, 20.061], [9.912, 1.188, 21.787], [3.081, 10.438, 18.025], [8.16, 6.389, 23.723], [6.005, 0.383, 17.838], [2.732, 1.118, 19.683], [2.798, 4.86, 18.186], [6.455, 5.42, 18.024], [4.661, 3.585, 23.784], [8.142, 3.985, 18.454], [4.864, 9.302, 18.368], [6.231, 6.582, 19.612], [8.254, 5.254, 15.314], [9.842, 8.067, 13.999], [4.158, 0.594, 13.296], [8.355, 10.014, 15.144], [8.803, 6.588, 16.21], [1.875, 2.305, 16.57], [4.288, 5.807, 16.22], [6.144, 9.322, 15.135], [8.367, 1.478, 16.247], [8.003, 8.811, 17.078], [2.306, 7.186, 14.922], [3.755, 0.422, 14.964], [10.372, 0.006, 17.924], [8.194, 0.098, 20.054], [0.549, 0.789, 15.662], [3.932, 7.185, 15.431], [0.389, 8.889, 18.26], [3.927, 2.248, 12.708], [1.151, 5.266, 20.231], [3.266, 10.109, 12.436]]}, "run_times": ["melt and quench of 2 cells with the learned potential PET-MAD, 64 runs (164 atoms): 2,254 to 5,257 s each on 4 vCPUs (AMD EPYC, Intel Xeon).", "r²SCAN relaxation, 126 runs (164 atoms): 85 to 1,202 s each on 16 vCPUs (AMD EPYC, Intel Xeon).", "HSE06 single point, 4 runs (164 atoms): 884 to 1,703 s each on 16 vCPUs (Intel Xeon)."]}